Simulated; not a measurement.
{"formula": "LiGaS2", "space_group": "Pna2_1", "property": "relaxed structure and ground state", "method": {"name": "r²SCANh", "program": "dft", "in_general": "The crystal is relaxed with density functional theory in a plane-wave PAW code, using r²SCANh, a hybrid of r²SCAN with a tenth of exact exchange, with spin. DFT starts from a learned potential's guess (PET-MAD or PET-OMat) where that lies near the starting structure, and from the starting structure too where the guess goes far. A few collinear magnetic orders are tried wherever a moment survives, and the relaxation keeps the starting symmetry unless such an order lowers it. All this is at 0 K, for perfectly ordered crystals, without zero-point energy, spin–orbit coupling, a Hubbard U or long-range dispersion forces. Here r²SCAN relaxes each crystal first and searches its magnetic orders. r²SCANh then relaxes it again on a coarser k-mesh, and its energy is corrected to the usual mesh by the change that r²SCAN shows between the two. That leaves an error of about 2 meV per atom in an insulator, and up to 20 in a metal. Where both functionals give a crystal no moments and a gap of over 0.15 eV, and r²SCAN shows that the coarser mesh displaces its structure, that is corrected in the same way."}, "structure": {"cell": {"a": 6.539, "b": 7.87, "c": 6.229}, "sites": [["Li", "4a", 0.0856, 0.1223, 0], ["Ga", "4a", 0.0731, 0.6261, 0.0044], ["S", "4a", 0.0659, 0.6158, 0.3706], ["S", "4a", 0.0955, 0.137, 0.3905]], "relaxed_in": "r²SCANh", "starting_structure": "a measured one from the Crystallography Open Database", "before_relaxation": {"space_group": "Pna2_1", "cell": {"a": 6.513, "b": 7.863, "c": 6.218}, "sites": [["Li", "4a", 0.083, 0.123, 0], ["Ga", "4a", 0.0735, 0.626, 0.0068], ["S", "4a", 0.0662, 0.6164, 0.3734], ["S", "4a", 0.0944, 0.1367, 0.392]]}}, "values": {"volume_Å3_per_atom": 20.04, "density_g_per_cm3": 2.92, "formation_energy_eV_per_atom": -1.224, "band_gap_eV": 4.33, "least_direct_gap_eV": 4.33, "magnetic_order": "none"}, "measured": ["Measured at an unlisted temperature: a = 6.513 Å, b = 7.863 Å and c = 6.218 Å (Isaenko et al., Crystal Research and Technology 38, 379, 2003; COD 1531588). The relaxed volume is 0.7% larger. In the measured cell, the relaxed fractional coordinates put every atom within 0.03 Å of its measured place."], "notes_on_the_results": {"notes": ["Relaxed LiGaS₂: space group Pna2_1, 16 atoms in the primitive cell, 20.04 Å³ per atom, 2.92 g/cm³", "Neighbours: Li has 4 S (2 at 2.42, 1 at 2.44 and 1 at 2.46 Å) [LiS₄ tetrahedron, angles 107 to 115°]. Ga has 4 S (1 at 2.27 and 3 at 2.28 Å) [GaS₄ tetrahedron]. S1 has 2 Ga at 2.27 and 2.28 Å and 2 Li at 2.42 Å. S2 has 2 Ga at 2.28 Å and 2 Li at 2.44 and 2.46 Å. The shortest Li–Ga distance is 3.74 Å, Ga–Ga 3.81 Å and Li–Li 3.83 Å.", "Formation energy: −1.224 eV per atom, from bcc Li (space group Im-3m), α-Ga (space group Cmce) and orthorhombic S₈ (space group Fddd).", "Magnetism: no moments.", "r²SCAN had relaxed the crystal to 20.06 Å³ per atom.", "Band gap (r²SCANh): 4.33 eV, direct, at Γ. On this structure r²SCAN's gap is 3.69 eV, and direct."]}, "run_times": {"this_calculation": ["r²SCAN single point, 4 runs (16 atoms): from 5 s (12 k-points) to 23 s (120 k-points) on 4 vCPUs (AMD EPYC), summing to 62 s.", "r²SCAN relaxation (16 atoms, 36 k-points, 5 steps): 22 s on 4 vCPUs (AMD EPYC).", "r²SCANh relaxation (16 atoms, 12 k-points, 3 steps): 45 s on 16 vCPUs (AMD EPYC).", "r²SCAN single point with band energies (16 atoms, 36 k-points, bands at 55 k-points): 7 s on 16 vCPUs (AMD EPYC).", "r²SCAN single point with band energies (16 atoms, 36 k-points, bands at 4 k-points): 7 s on 4 vCPUs (AMD EPYC).", "r²SCANh single point with band energies (16 atoms, 3×3×3 k-mesh, bands at 2 k-points): 21 s on 16 vCPUs (AMD EPYC).", "Together these used 26 vCPU-minutes."]}}